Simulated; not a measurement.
{"formula": "MgIr2Si", "space_group": "Fm-3m", "property": "orbital make-up of the electronic states", "method": {"name": "r²SCAN, with Löwdin's projections of the states", "program": "our DFT code", "known_error": "In our tests on 61 crystals, our DFT code and VASP agreed within 0.05 eV on a centre and 1 point on a share nine times in ten, but another choice of orbitals often changes a share by 10 to 60% of itself, and typically moves a centre by 0.1 eV, or by 0.3 for an early metal's d and 0.7 for a metal's p."}, "notes": ["Our DFT code projects the states on free atoms' orbitals, made orthogonal by Löwdin's method, and our own script averages over energy, so counts and shares are approximate.", "A shell's centre is the mean energy of the middle 80% of its filled states, over all its element's atoms, and its marks are the means around their 10% and 90% points. Its count includes its share of the bonds, so a formally empty shell has one too.", "Energies are from the Fermi level, and states are counted down to −12 eV, or −17 for Si 3p. A shell may have gaps between its marks, so its centre is a mean and needn't be a level. Weight in a distant band can pull a mark far out, and the centre too.", "Densities of states are of both spins, and are converged to about 5%, except beside narrow peaks and in dips. Those at the Fermi level are averaged over about 0.1 eV, so beside a steep edge they take in its tail.", "The rest of the states lies in shells that aren't named, such as most elements' outer s, or in no orbital, as between the atoms. Most metals' empty p shells aren't projected on, so their neighbours' counts and shares take in part of that weight.", "These states are calculated without spin–orbit coupling, which would split Ir 5d."], "caution": "The crystal's structure or ground state is in some doubt; see the notes after the results.", "structure": {"cell": {"a": 5.978}, "sites": [["Mg", "4a", 0, 0, 0], ["Ir", "8c", 0.25, 0.25, 0.25], ["Si", "4b", 0.5, 0.5, 0.5]], "relaxed_in": "r²SCAN", "starting_structure": "a calculated one from the Open Quantum Materials Database"}, "values": {"filled_shells": {"Ir 5d": {"electrons_per_atom": 8.3, "centre_eV": -4.19, "lower_mark_eV": -6.9, "upper_mark_eV": -2.2}, "Si 3p": {"electrons_per_atom": 3.0, "centre_eV": -6.17, "lower_mark_eV": -8.4, "upper_mark_eV": -2.6}}, "states_at_the_fermi_level_per_eV_per_atom": 0.2, "mean_states_per_eV_per_atom_in_ranges_from_the_fermi_level": {"−1.5 to 0 eV": 0.13, "−0.3 to 0 eV": 0.14, "0 to 0.3 eV": 0.66, "0 to 1.5 eV": 0.53}, "shares_at_the_fermi_level_percent": {"Ir 5d": 76, "Si 3p": 13, "the rest": 11}, "states_at_the_fermi_level_per_eV_per_atom_of_its_element": {"Ir 5d": 0.31, "Si 3p": 0.11}}, "ground_state": {"method": "r²SCAN", "program": "our DFT code", "energy_above_hull_meV_per_atom": 69, "magnetic_order": "none"}, "repeats": [{"of": "the analysis of the shells", "report": ["Our own script projected VASP's r²SCAN states of our DFT code's structure on free atoms' orbitals, made orthogonal by Löwdin's method, so counts and shares are approximate.", "Filled states per atom, of the shells that this analysis covers, with their centre, and in brackets their mean energies around the 10% and the 90% mark: Ir 5d, 8.3 electrons at −4.19 eV (−6.86 to −2.24); Si 3p, 3.0 electrons at −6.17 eV (−8.42 to −2.60).", "Energies are from the Fermi level, and states are counted down to −12 eV, or −17 for Si 3p. A shell may have gaps between its marks, and a little weight in a distant band can pull either one far out."]}, {"of": "the analysis of the Fermi level", "report": ["Our own script projected VASP's r²SCAN states of our DFT code's structure on free atoms' orbitals, made orthogonal by Löwdin's method, so counts and shares are approximate.", "States at the Fermi level, per eV and per atom of each element: Ir 5d 0.315 and Si 3p 0.111. So the states there are 76% Ir 5d, 13% Si 3p and 11% in other orbitals.", "All the states, of both spins, per eV and atom: 0.208 at the Fermi level. Below it they average 0.140 over 0.3 eV and 0.127 over 1.5 eV, and above it 0.661 and 0.532.", "Within 1.5 eV of the Fermi level, and averaged over about 0.1 eV, that density is highest (1.00) at +0.25 eV, and stays above half of that from +0.12 to +0.72 eV. It is lowest (0.083) at −0.40 eV."]}], "notes_on_the_results": {"notes": ["Within 1.5 eV of the Fermi level the density of states, per eV and atom and averaged over about 0.1 eV, is highest (0.99) at +0.25 eV. It stays above half of that from +0.12 to +0.72 eV. Within 1.5 eV of the Fermi level it is lowest (0.083) at −0.40 eV.", "The remaining notes are on the crystal's structure and ground state.", "Another structure of this formula, one from Alexandria in space group P4/mmm, lies 45 meV per atom below the crystal."]}, "run_times": {"this_property": ["Our DFT code, r²SCAN single point with density of states (4 atoms, 10×10×10 k-mesh, 19×19×19 k-mesh for the density of states): 12 s on 4 vCPUs (Intel Xeon)."]}}